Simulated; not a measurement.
{"formula": "V2O5", "space_group": "Cc", "property": "lattice thermal conductivity", "of": {"temperature_K": 300}, "method": {"name": "the phonons' Boltzmann equation with three-phonon, four-phonon and isotope scattering, and wave-like tunnelling between branches, on forces from r²SCAN", "program": "The DFT code, phono3py 4.13 and FourPhonon 1.3, with our own scripts for the force constants and the isotopes' scattering", "known_error": "In our test of r²SCAN near 300 K on 7 crystals with such strongly damped phonons, it was typically a factor of 1.4 from the measured value, and mostly too low. Our tests used an earlier version of our scripts."}, "notes": ["The conductivity is a mean over directions, for the perfect lattice as it is at 0 K, whether or not that survives to this temperature.", "The force constants were fitted to the forces in 142 randomly displaced supercells, with Born charges found by perturbation theory with r²SCAN.", "The strongest bonds set the cubic forces' share, which says little of a loosely held atom.", "The carriers' medians are weighted by the heat that each mode carries, and that of the free path needn't be the product of the other two. These medians follow whichever modes still carry the heat, so more scattering can raise them.", "The carriers' speed along a direction is only its part that way, and the figures that name no direction are of the mean.", "Branches are counted from the lowest at each wavevector.", "The phonons' mesh has 686 wavevectors, and a listed mode's share of the heat is that of all its equivalent wavevectors together. The modes nearest Γ also stand for the longer waves that the mesh misses, so their shares, and those of the lowest frequencies, depend on the mesh. The four-phonon rates are sampled at random, so the lifetime and share of a mode that is scattered mostly that way can be far off.", "Tunnelling between branches is in the conductivity, and is left out of the shares of the heat and of the medians.", "The grains' walls are taken to scatter every phonon. The values by axis within one grain have the bulk crystal's tunnelling.", "An element's sites are numbered in the order in which the structure lists them.", "Wavevectors q are in the reciprocal axes of the conventional cell.", "The remaining notes are on the crystal's structure and ground state.", "The gap in r²SCAN is typically 20 to 30% too narrow, by our tests."], "caution": "Some of these results are doubtful; see the notes after them.", "structure": {"cell": {"a": 7.603, "b": 7.31, "c": 7.568, "beta": 116.41}, "sites": [["V", "4a", 0, 0.1266, 0], ["V", "4a", 0.2024, 0.2708, 0.7061], ["O", "4a", 0.1191, 0.2632, 0.9038], ["O", "4a", 0.1623, -0.0197, 0.1732], ["O", "4a", 0.3306, 0.5039, 0.3222], ["O", "4a", 0.3906, 0.245, 0.6119], ["O", "4a", 0.5167, 0.1575, 0.0203]], "relaxed_in": "r²SCAN", "starting_structure": "a calculated one from the Open Quantum Materials Database"}, "values": {"conductivity_W_per_m_K": 2.4, "conductivity_by_axis_W_per_m_K": {"a": 3.5, "b": 1.8, "c": 3.1}, "principal_conductivities_W_per_m_K": [1.5, 1.8, 4.0], "isotopically_pure_conductivity_W_per_m_K": 2.4, "conductivity_in_100_nm_grains_W_per_m_K": 2.1, "conductivity_by_axis_within_one_100_nm_grain_W_per_m_K": {"a": 2.9, "b": 1.6, "c": 2.5}, "frequency_below_which_heat_is_carried_in_100_nm_grains_cm-1": {"50%": 65, "90%": 304}, "percent_of_heat_by_the_lowest_three_branches_in_100_nm_grains": 63, "lattice_thermal_diffusivity_mm2_per_s": 1.1, "isochoric_heat_capacity_MJ_per_m3_K": 2.21, "heat_carriers": {"median_free_path_nm": null, "median_speed_km_per_s": 2.6, "median_lifetime_ps": null, "percent_of_heat_capacity_that_carries_half_the_heat": null}, "heat_carriers_along_the_best_direction": {"median_speed_km_per_s": 2.7, "median_lifetime_ps": null, "percent_of_heat_capacity_that_carries_half_the_heat": null}, "heat_carriers_along_the_worst_direction": {"median_speed_km_per_s": 1.4, "median_lifetime_ps": null, "percent_of_heat_capacity_that_carries_half_the_heat": null}, "frequency_below_which_heat_is_carried_cm-1": {"50%": 57, "90%": 278}, "percent_of_heat_by_frequency_cm-1": {"0 to 50": 44, "50 to 100": 27, "100 to 150": 8, "150 to 200": 5, "200 to 250": 4, "250 to 300": 3, "300 to 350": 3, "350 to 400": 1, "over 400": 4}, "percent_of_heat_by_branch": {"1": 16, "2": 21, "3": 32, "4": 2, "5": 3, "6": 3, "7 to 42": 23}, "modes_that_carry_the_most_heat": [{"branch": 3, "at": "q = (0, 1/7, 1/7)", "equivalent_wavevectors": 4, "frequency_cm-1": 40, "speed_km_per_s": 6.0, "lifetime_ps": null, "percent_of_heat": null}, {"branch": 3, "at": "q = (0, 0, 1/7)", "equivalent_wavevectors": 2, "frequency_cm-1": 35, "speed_km_per_s": 6.5, "lifetime_ps": null, "percent_of_heat": null}, {"branch": 3, "at": "q = (1/7, 0, 0)", "equivalent_wavevectors": 2, "frequency_cm-1": 39, "speed_km_per_s": 6.9, "lifetime_ps": null, "percent_of_heat": null}, {"branch": 3, "at": "q = (1/7, 0, −1/7)", "equivalent_wavevectors": 2, "frequency_cm-1": 57, "speed_km_per_s": 7.1, "lifetime_ps": null, "percent_of_heat": null}, {"branch": 3, "at": "q = (1/7, 1/7, −1/7)", "equivalent_wavevectors": 4, "frequency_cm-1": 60, "speed_km_per_s": 5.7, "lifetime_ps": null, "percent_of_heat": null}, {"branch": 3, "at": "q = (1/7, 1/7, 0)", "equivalent_wavevectors": 4, "frequency_cm-1": 49, "speed_km_per_s": 5.0, "lifetime_ps": null, "percent_of_heat": null}, {"branch": 2, "at": "q = (0, 1/7, 0)", "equivalent_wavevectors": 2, "frequency_cm-1": 23, "speed_km_per_s": 3.3, "lifetime_ps": null, "percent_of_heat": null}, {"branch": 3, "at": "q = (0, 1/7, 0)", "equivalent_wavevectors": 2, "frequency_cm-1": 24, "speed_km_per_s": 3.6, "lifetime_ps": null, "percent_of_heat": null}], "heat_capacity_weighted_anharmonic_linewidth_percent_of_frequency": 4.0, "cubic_forces_at_classical_thermal_displacements_percent_of_harmonic": 15, "four_phonon_percent_of_heat_carrying_phonons_scattering": 19, "tunnelling_percent_of_conductivity": 24}, "measured": ["Measured on V2O5 (Pmmn): thermal conductivity 4.4 W/(m K) (298 K)."], "ground_state": {"method": "r²SCAN", "program": "dft", "energy_above_hull_meV_per_atom": 15, "magnetic_order": "none"}, "notes_on_the_results": {"notes": ["The isotopes' scattering is by Tamura's formula, with each atom's density of modes from our own sum over 23,809 wavevectors, in place of phono3py's widths.", "The direction of the lowest principal value lies 27° from the normal to a and b.", "In a piezoelectric crystal single modes' lifetimes are sensitive to the dynamical quadrupoles, which are left out. So the listed modes have no lifetimes or shares of the heat, and only the speed is given for the carriers.", "The conductivity would be 21% higher without four-phonon scattering, and 1% lower in the relaxation-time approximation.", "Our own correction for the longest sound waves, which phono3py's mesh samples poorly, gives 10% of the conductivity.", "Tunnelling isn't calculated again for the mean values without four-phonon scattering, with one isotope of each element and in grains, but is held at 0.57 W/(m K).", "By the fitted force constants, the lowest optical mode at Γ is 76 cm⁻¹, with 78% of its kinetic energy on O (22% on O2 and 18% on O1) and 22% on V (20% on V1); and the lowest mode of the waves that double the cell, at q = (1/2, 1/2, 1/2), is 43 cm⁻¹, with 51% of its kinetic energy on O (11% on O2 and 11% on O3) and 49% on V (36% on V2 and 14% on V1).", "At 300 K its phonons are strongly damped. Heat then also shifts their frequencies, which is left out, and can change the value by a third or more.", "A separate calculation of its harmonic spectrum, by frozen waves, found no imaginary mode at its own wavevectors.", "The remaining notes are on the crystal's structure and ground state.", "The crystal lies 15 meV per atom above another structure of this formula, one from our own calculations in space group P4/n."]}, "run_times": {"this_property": ["Drawing of randomly displaced supercells: 2 s on 4 vCPUs (Intel Xeon).", "r²SCAN single point, 146 runs: from 9 s (42 atoms, 12 k-points) to 40 s (70 atoms, 18 k-points) on 16 vCPUs (AMD EPYC), summing to 39 min.", "r²SCAN DFPT permittivity and Born charges with their ground state (14 atoms, 100 k-points, further k-points of its own for the field's response): 16 s on 16 vCPUs (AMD EPYC).", "phono3py and FourPhonon, phonon Boltzmann transport with three-phonon scattering and randomly sampled four-phonon processes, after a fit of force constants to given forces (14 atoms, 686 three-phonon q-points): 8.6 min on 16 vCPUs (AMD EPYC).", "Together these used 13 vCPU-hours."]}}